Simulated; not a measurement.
{"formula": "Nb2MnFe5B2", "space_group": "P4/mbm", "property": "relaxed structure and formation energy", "method": {"name": "r²SCAN", "program": "dft", "known_error": "On magnetic metals in our tests, it missed measured formation enthalpies by 0.08 eV per atom and volumes by 2% on average. Its competing phases and elements may have used any of our builds. Put on one zero, their energies agreed within 0.13 meV per atom in nine of ten, but about one magnetic run in fifty ended in another state."}, "notes": ["A learned potential took the relaxation's first steps, and DFT finished it. No distortion of lower symmetry was looked for, except any that an order of spins or orbitals brings, so the crystal may be unstable against one.", "The hull is built from a list of measured and predicted phases of these elements, in the same method. Most of those were relaxed by a learned potential and then loosely by DFT, which in a few left the potential's cell as it was.", "In our tests the cohesive energies of 22 transition metals missed by 0.4 eV per atom on average, and a compound carries its elements' errors in proportion.", "The states at the Fermi level are averaged over about 0.1 eV.", "A label such as Fe1 counts that element's sites, in the structure's order.", "Our list of phases has no other structure of this formula, so none was compared.", "r²SCAN puts the magnetic metals Cr, Fe and Co too low in energy beside many of their compounds, so one that has been made can seem unstable, most of all where that element is among its competing phases. In our tests, the formation energies of CoSb, Co₂P, Zr₂Co, HfCo₂, FeGe, FeSi and Cr₃Si lay about 0.1 to 0.2 eV per atom above measured ones, but those of Pt's alloys with Cr or Fe (CrPt₃, FePt, FePt₃ and Fe₃Pt) lay about as far below.", "r²SCAN can give a metal moments that are too large, or that the real one lacks, and can choose the wrong order."], "caution": "Some of these results are doubtful; see the notes after them.", "structure": {"cell": {"a": 8.539, "c": 3.034}, "sites": [["Nb", "4g", 0.1762, 0.6762, 0], ["Mn", "2a", 0, 0, 0], ["Fe", "2c", 0, 0.5, 0.5], ["Fe", "8j", 0.0671, 0.2181, 0.5], ["B", "4g", 0.3793, 0.8793, 0]], "relaxed_in": "r²SCAN", "before_relaxation": {"source": "a calculated one from the Alexandria database", "space_group": "P4/mbm", "cell": {"a": 8.619, "c": 2.95}, "sites": [["Nb", "4g", 0.1769, 0.6769, 0], ["Mn", "2a", 0, 0, 0], ["Fe", "2c", 0, 0.5, 0.5], ["Fe", "8j", 0.0686, 0.2177, 0.5], ["B", "4g", 0.3788, 0.8788, 0]]}}, "values": {"formation_energy_eV_per_atom": -0.162, "energy_above_hull_meV_per_atom": 179, "cohesive_energy_eV_per_atom": 5.34, "band_gap_eV": 0.0, "states_at_fermi_level_per_eV_per_atom": 0.68, "unenhanced_sommerfeld_coefficient_mJ_per_K2_per_mol_of_atoms": 1.6, "density_g_per_cm3": 8.13, "volume_Å3_per_atom": 11.06, "magnetic_order": "antiferromagnetic", "kind_of_order_is_decided_in_this_method": true, "net_moment_μB_per_formula_unit": 0.0, "dimensions_of_bonding": 3, "is_polar": false, "nearest_neighbours_Å": {"Fe–B": 2.1, "Nb–B": 2.45, "Mn–Fe": 2.47}, "neighbours": {"Nb": "3 B (1 at 2.45 and 2 at 2.58 Å), 10 Fe (2 at 2.61, 4 at 2.69 and 4 at 2.73 Å), 2 Nb at 3.03 Å and 2 Mn at 3.15 Å", "Mn": "8 Fe at 2.47 Å, 2 Mn at 3.03 Å and 4 Nb at 3.15 Å", "Fe1": "4 B at 2.10 Å, 4 Fe at 2.47 Å and 4 Nb at 2.61 Å", "Fe2": "2 B at 2.10 Å (93° apart), 2 Mn at 2.47 Å, 4 Fe (1 at 2.47, 1 at 2.59 and 2 at 2.75 Å) and 4 Nb (2 at 2.69 and 2 at 2.73 Å)", "B": "6 Fe at 2.10 Å and 3 Nb (1 at 2.45 and 2 at 2.58 Å)"}, "lowest_mixture_of_other_formulas": [{"formula": "Fe", "share_of_atoms": 0.5}, {"formula": "NbB", "space_group": "Cmcm", "share_of_atoms": 0.4, "formation_energy_eV_per_atom": -0.851, "structure_is_from": "the Materials Project"}, {"formula": "Mn", "share_of_atoms": 0.1}], "energy_above_that_mixture_meV_per_atom": 179}, "notes_on_the_results": {"notes": ["The formation energy is relative to bcc Nb, antiferromagnetic δ-Mn (lower in r²SCAN than its usual form), ferromagnetic bcc Fe and α-rhombohedral B.", "In its magnetic order, a distortion shifts atoms by up to 0.01 Å, which is averaged out in the structure that is given."]}, "run_times": {"relaxation_and_ground_state": ["The learned potential PET-OMat, first guess at the structure, which DFT may not use (20 atoms): 11 s on 4 vCPUs (AMD EPYC).", "r²SCAN single point, 2 runs (20 atoms, spin-polarised): 29 s (192 k-points, light settings) and 1.7 min (40 k-points) on 16 vCPUs (AMD EPYC).", "r²SCAN relaxation, 6 runs (spin-polarised): from 25 s (20 atoms, 162 k-points, 5 steps) to 99 s (20 atoms, 162 k-points, 6 steps) on 16 vCPUs, summing to 7.0 min.", "r²SCAN single point (20 atoms, 224 k-points, light settings): 23 s on 4 vCPUs (Intel Xeon).", "r²SCAN single point, 67 runs (spin-polarised): from 8 s to 3.6 min (both of those: 20 atoms, 224 k-points, light settings) on 16 vCPUs, summing to 40 min.", "r²SCAN single point with band energies (20 atoms, 400 k-points, bands at 290 k-points, spin-polarised): 55 s on 16 vCPUs (AMD EPYC).", "Together these used 13 vCPU-hours."]}}